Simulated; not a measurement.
{"formula": "EuIrGe3", "space_group": "I4mm", "property": "the elastic constants, and the bulk, shear and Young's moduli", "method": {"name": "small strains, starting from the crystal as relaxed in PBEsol", "program": "our DFT code", "run_in": "PBEsol", "as_run": ["Our DFT code strained the relaxed crystal, in PBEsol."], "in_general": "The cell is strained slightly along each independent direction, its atoms are relaxed, and the elastic constants are read from the stresses, in the ground state's own method and magnetic order. The moduli are Hill's means for a dense polycrystal at 0 K. They say how a perfect crystal gives at first, and nothing of when it yields or breaks. Our DFT code, VASP or ABINIT gives the forces and stresses, and our own scripts fit the constants to them. Outside our DFT code they also relax the atoms, and they correct VASP's stress for its cutoff."}, "notes": ["Our DFT code strained the relaxed crystal, in PBEsol."], "values": {"bulk_modulus_in_GPa": 105, "shear_modulus_in_GPa": 47, "Young's_modulus_in_GPa": 122}, "structure": {"cell": {"a": 4.385, "c": 10.011}, "sites": [["Eu", "2a", 0, 0, 0], ["Ir", "2a", 0, 0, 0.346], ["Ge", "2a", 0, 0, 0.5829], ["Ge", "4b", 0, 0.5, 0.2401]], "relaxed_in": "PBEsol", "starting_structure": "a calculated one from the Materials Project"}, "notes_on_the_results": {"notes": ["Elastic constants in GPa (atoms relaxed under strains of about 2%, x along a and y in the plane of a and b, averaged over magnetic domains): C₁₁ = 178, C₁₂ = 53.3, C₁₃ = 77.8, C₃₃ = 174, C₄₄ = 41.8, C₆₆ = 45.0.", "A polycrystal, by Hill's mean: bulk modulus 105 GPa, shear modulus 46.6 GPa, Young's modulus 122 GPa, Poisson's ratio 0.31."]}, "run_times": {"this_calculation": ["Our DFT code, PBEsol relaxation in a fixed cell for the elastic constants, 9 runs (10 atoms, 11×11×11 k-mesh, spin-polarised): from 3.9 min (3 steps) to 23 min (5 steps) on 16 vCPUs, summing to 92 min."]}}